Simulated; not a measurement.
{"formula": "CaTiWO6", "space_group": "P-31c", "property": "electric field gradients and quadrupole couplings", "method": {"name": "r²SCAN", "program": "dft", "known_error": "In our tests on 74 crystals, 83 quadrupole couplings of various elements lay typically 10% from the measured ones, and within 25% four times in five, though small ones can be far off."}, "notes": ["The gradients are for atoms at rest. Vzz is the tensor's principal value of largest size. A coupling is the size of eQVzz/h, for the isotope's tabulated quadrupole moment Q (Stone, IAEA, INDC(NDS)-0833, 2021).", "Spin–orbit coupling is left out, which can move the gradients at and beside W. In our tests it moved some heavy elements' by next to nothing, and Bi's in Bi₂Se₃ by over half.", "We haven't compared a gradient at W with measurement, so the known error doesn't cover it.", "The remaining notes are on the crystal's structure and ground state.", "In a wide-gap oxide of Ti, V, Nb, Ta, Mo or W, the gap in r²SCAN is typically 0 to 15% below the measured edge of absorption, by our tests."], "caution": "Some of these results are doubtful; see the notes after them.", "structure": {"cell": {"a": 5.125, "c": 9.985}, "sites": [["Ca", "2b", 0, 0, 0], ["Ti", "2c", "1/3", "2/3", 0.25], ["W", "2d", "2/3", "1/3", 0.25], ["O", "12i", 0.0057, 0.3752, 0.6435]], "relaxed_in": "r²SCAN", "starting_structure": "a calculated one from the Alexandria database"}, "values": {"sites": {"Ca": {"Vzz_1e21_V_per_m2": -0.6, "asymmetry": 0.0, "isotope": "43Ca", "quadrupole_coupling_size_MHz": 0.593, "highest_NQR_line_MHz": 0.127}, "Ti": {"Vzz_1e21_V_per_m2": 0.142, "asymmetry": 0.0, "Vzz_axis": "along c", "isotope": "49Ti", "quadrupole_coupling_size_MHz": 0.846, "highest_NQR_line_MHz": 0.181}, "W": {"Vzz_1e21_V_per_m2": 4.37, "asymmetry": 0.0}, "O": {"Vzz_1e21_V_per_m2": 0.79, "asymmetry": 0.92, "isotope": "17O", "quadrupole_coupling_size_MHz": 0.491, "highest_NQR_line_MHz": 0.132}}}, "ground_state": {"method": "r²SCAN", "program": "dft", "energy_above_hull_meV_per_atom": 52, "magnetic_order": "none"}, "notes_on_the_results": {"notes": ["Where the asymmetry is near 1, Vzz's sign and axis say little."]}, "run_times": {"this_property": ["r²SCAN single point with electric field gradients (18 atoms, 256 k-points): 9 s on 4 vCPUs (AMD EPYC)."]}}